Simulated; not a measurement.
{"formula": "Ba6As3S", "space_group": "P2_1/c", "property": "relaxed structure and formation energy", "method": {"name": "r²SCAN+rVV10", "program": "dft", "known_error": "On compounds with a large volume per atom in our tests, it missed measured formation enthalpies by 0.06 eV per atom and volumes by 1.7% on average. Its competing phases and elements may have used any of our builds. Put on one zero, their energies agreed within 0.13 meV per atom in nine of ten, but about one magnetic run in fifty ended in another state."}, "notes": ["A learned potential took the relaxation's first steps, and DFT finished it. No distortion of lower symmetry was looked for, except any that an order of spins or orbitals brings, so the crystal may be unstable against one.", "The hull is built from a list of measured and predicted phases of these elements, in the same method. Most of those were relaxed by a learned potential and then loosely by DFT, which in a few left the potential's cell as it was.", "The states at the Fermi level are averaged over about 0.1 eV.", "A label such as Ba1 counts that element's sites, in the structure's order.", "The formation energy is relative to bcc Ba, grey As and orthorhombic S₈.", "Our list of phases has no other structure of this formula, so none was compared.", "r²SCAN+rVV10 can give a metal moments that are too large, or that the real one lacks, and can choose the wrong order."], "caution": "Some of these results are doubtful; see the notes after them.", "values": {"formation_energy_eV_per_atom": -1.426, "energy_above_hull_meV_per_atom": 101, "cohesive_energy_eV_per_atom": 3.99, "band_gap_eV": 0.0, "states_at_fermi_level_per_eV_per_atom": 0.33, "unenhanced_sommerfeld_coefficient_mJ_per_K2_per_mol_of_atoms": 0.78, "density_g_per_cm3": 4.59, "volume_Å3_per_atom": 39.13, "magnetic_order": "ferromagnetic", "kind_of_order_is_decided_in_this_method": false, "net_moment_μB_per_formula_unit": 0.96, "dimensions_of_bonding": 3, "is_polar": false, "nearest_neighbours_Å": {"Ba–S": 3.09, "Ba–As": 3.15}, "neighbours": {"Ba1": "1 S at 3.17 Å and 3 As (1 at 3.18, 1 at 3.34 and 1 at 3.37 Å) [BaSAs₃, with angles of 88 to 143°]", "Ba2": "1 S at 3.09 Å and 3 As (1 at 3.21, 1 at 3.35 and 1 at 3.44 Å) [BaSAs₃, with angles of 88 to 136°]", "Ba3": "4 As (3 at 3.15 to 3.46 and 1 at 4.18 Å), 1 S at 3.17 Å and 1 Ba at 3.97 Å", "As1": "6 Ba (2 at 3.15, 2 at 3.18 and 2 at 3.21 Å)", "As2": "7 Ba (6 at 3.34 to 3.46 and 1 at 4.18 Å)", "S": "6 Ba (2 at 3.09 and 4 at 3.17 Å)"}, "lowest_mixture_of_other_formulas": [{"formula": "Ba4As2S", "space_group": "I-42d", "share_of_atoms": 0.7, "formation_energy_eV_per_atom": -1.691, "structure_is_by_analogy": true}, {"formula": "Ba5As3", "space_group": "P6_3/mcm", "share_of_atoms": 0.267, "formation_energy_eV_per_atom": -1.288, "structure_is_from": "the Materials Project"}, {"formula": "Ba", "share_of_atoms": 0.033}], "energy_above_that_mixture_meV_per_atom": 101}, "structure": {"cell": {"a": 7.79, "b": 8.703, "c": 13.789, "beta": 123.17}, "sites": [["Ba", "4e", 0.0972, 0.0629, 0.2527], ["Ba", "4e", 0.2613, 0.6875, 0.0789], ["Ba", "4e", 0.4023, 0.187, 0.0774], ["As", "2a", 0, 0, 0], ["As", "4e", 0.3002, 0.0992, 0.7517], ["S", "2d", 0.5, 0, 0.5]], "relaxed_in": "r²SCAN+rVV10", "before_relaxation": {"source": "a calculated one from the Alexandria database", "space_group": "P2_1/c", "cell": {"a": 7.871, "b": 8.744, "c": 14.111, "beta": 122.96}, "sites": [["Ba", "4e", 0.0978, 0.0617, 0.2517], ["Ba", "4e", 0.2648, 0.6883, 0.08], ["Ba", "4e", 0.402, 0.1887, 0.0796], ["As", "2a", 0, 0, 0], ["As", "4e", 0.2996, 0.0977, 0.7509], ["S", "2d", 0.5, 0, 0.5]]}}, "notes_on_the_results": {"notes": ["Through its 3 As and 1 S, Ba1 shares edges with 4 Ba, and corners with 14 Ba (Ba–As/S–Ba 86 to 180°). Through its 3 As and 1 S, Ba2 shares edges with 5 Ba, and corners with 12 Ba (Ba–As/S–Ba 87 to 180°). Through its 4 As and 1 S, Ba3 shares edges with 8 Ba, and corners with 12 Ba (Ba–As/S–Ba 89 to 180°).", "The magnetic order is undecided, since a rougher run with opposed spins, which are slight within the atomic spheres, ended near or below parallel spins and wasn't followed up."]}, "run_times": {"relaxation_and_ground_state": ["The learned potential PET-MAD, first guess at the structure, which DFT may not use (20 atoms): 14 s on 4 vCPUs (AMD EPYC).", "r²SCAN+rVV10 single point, 10 runs: from 10 s (20 atoms, 12 k-points, spin-polarised) to 68 s (20 atoms, 54 k-points, spin-polarised, light settings) on 16 vCPUs, summing to 3.9 min.", "r²SCAN+rVV10 relaxation, 5 runs (20 atoms): from 19 s (120 k-points, 2 steps) to 80 s (120 k-points, spin-polarised, 2 steps) on 16 vCPUs, summing to 4.1 min.", "r²SCAN+rVV10 single point with band energies, 3 runs (20 atoms, 120 k-points, spin-polarised): from 1.8 min (bands at 32 k-points) to 3.1 min (bands at 126 k-points) on 16 vCPUs (Intel Xeon), summing to 6.6 min.", "Together these used 3.9 vCPU-hours."]}}